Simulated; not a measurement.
{"formula": "NbTcO4", "space_group": "I4_1md", "property": "orbital make-up of the electronic states", "method": {"name": "r²SCAN, with Löwdin's projections of the states", "program": "our DFT code", "known_error": "In our tests on 61 crystals, our DFT code and VASP agreed within 0.05 eV on a centre and 1 point on a share nine times in ten, but another choice of orbitals often changes a share by 10 to 60% of itself, and typically moves a centre by 0.1 eV, or by 0.3 for an early metal's d and 0.7 for a metal's p."}, "notes": ["Our DFT code projects the states on free atoms' orbitals, made orthogonal by Löwdin's method, and our own script averages over energy, so counts and shares are approximate.", "A shell's centre is the mean energy of the middle 80% of its filled states, over all its element's atoms, and its marks are the means around their 10% and 90% points. Its count includes its share of the bonds, so a formally empty shell has one too.", "What a shell has below the lowest energy that is counted, as in the 2s bands of N, O and F, is left out, so its count can be short.", "Energies are from the valence-band top, and states are counted down to −12 eV. A shell may have gaps between its marks, so its centre is a mean and needn't be a level. Weight in a distant band can pull a mark far out, and the centre too.", "The shares of the highest filled and the lowest empty state are means over any states that are degenerate with them. Those within 0.3 eV can differ, since a flatter band nearby can outweigh that state.", "The rest of the states lies in shells that aren't named, such as most elements' outer s, or in no orbital, as between the atoms. Most metals' empty p shells aren't projected on, so their neighbours' counts and shares take in part of that weight.", "The remaining notes are on the crystal's structure and ground state.", "r²SCAN can choose the wrong magnetic order, or give one to a crystal that really has none."], "caution": "The crystal's structure or ground state is in some doubt; see the notes after the results.", "values": {"filled_shells": {"Nb 4d": {"electrons_per_atom": 2.7, "centre_eV": -5.03, "lower_mark_eV": -7.4, "upper_mark_eV": -0.7}, "Tc 4d": {"electrons_per_atom": 5.0, "centre_eV": -3.19, "lower_mark_eV": -7.3, "upper_mark_eV": -0.5}, "O 2p": {"electrons_per_atom": 4.9, "centre_eV": -4.8, "lower_mark_eV": -7.2, "upper_mark_eV": -2.5}}, "shares_within_0.3_eV_of_the_valence_band_top_percent": {"Tc 4d": 57, "O 2p": 26, "Nb 4d": 15, "the rest": 2}, "shares_within_0.3_eV_of_the_conduction_band_bottom_percent": {"Tc 4d": 54, "Nb 4d": 29, "O 2p": 14, "the rest": 2}, "shares_of_the_highest_filled_state_percent": {"Tc 4d": 55, "Nb 4d": 23, "O 2p": 21, "the rest": 1}, "shares_of_the_lowest_empty_state_percent": {"Tc 4d": 60, "Nb 4d": 25, "O 2p": 13, "the rest": 2}}, "structure": {"cell": {"a": 6.864, "c": 5.757}, "sites": [["Nb", "4a", 0, 0, 0], ["Tc", "4a", 0, 0, 0.466], ["O", "8b", 0, 0.285, 0.4746], ["O", "8b", 0, 0.2972, 0.9822]], "relaxed_in": "r²SCAN", "starting_structure": "a calculated one from the Alexandria database"}, "ground_state": {"method": "r²SCAN", "program": "our DFT code", "energy_above_hull_meV_per_atom": 8, "magnetic_order": "antiferromagnetic"}, "notes_on_the_results": {"notes": ["The remaining notes are on the crystal's structure and ground state.", "Without a U, the gap in r²SCAN of a compound with moments on an open d shell can be several times too narrow."]}, "run_times": {"this_property": ["Our DFT code, r²SCAN single point with density of states (12 atoms, 6×6×6 k-mesh, 13×13×13 k-mesh for the density of states, spin-polarised): 2.3 min on 16 vCPUs (Intel Xeon)."]}}